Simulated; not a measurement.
{"formula": "TlYbI3", "space_group": "Cmcm", "property": "relaxed structure and formation energy", "method": {"name": "r²SCAN+rVV10", "program": "our DFT code", "known_error": "On compounds with a large volume per atom in our tests, it missed measured formation enthalpies by 0.06 eV per atom and volumes by 1.7% on average. Its competing phases and elements may have used any of our builds. Put on one zero, their energies agreed within 0.13 meV per atom in nine of ten, but about one magnetic run in fifty ended in another state."}, "notes": ["A learned potential took the relaxation's first steps, and DFT finished it. No distortion of lower symmetry was looked for, except any that an order of spins or orbitals brings, so the crystal may be unstable against one.", "The values with spin–orbit coupling rest on a further run, with no atom moved. All the others leave it out. In our tests on six compounds, our DFT code and VASP differed by 0.01 eV per atom on average in the coupling's effect on the formation energy.", "The hull is built from a list of measured and predicted phases of these elements, in the same method. Most of those were relaxed by a learned potential and then loosely by DFT, which in a few left the potential's cell as it was.", "Without spin–orbit coupling, which lowers free atoms of Tl, Pb, Bi and Po, the cohesive energy is too high.", "A label such as I1 counts that element's sites, in the structure's order.", "The formation energy is relative to hcp Tl, fcc Yb and solid I₂.", "Our list of phases has no other structure of this formula, so none was compared.", "r²SCAN binds trivalent Yb too weakly, by about 0.6 eV for each Yb atom beyond its usual error, and divalent YbCl₂ by 0.4, in our tests against measurement.", "Its two gaps alone don't show whether spin–orbit coupling has inverted the bands.", "With spin–orbit coupling a gap in r²SCAN+rVV10 is usually too narrow, unless the bands are inverted, so it needn't be nearer the real one than the gap without."], "structure": {"cell": {"a": 4.482, "b": 14.856, "c": 11.551}, "sites": [["Tl", "4c", 0, 0.2539, 0.25], ["Yb", "4a", 0, 0, 0], ["I", "4c", 0, 0.9297, 0.25], ["I", "8f", 0, 0.3611, 0.5538]], "relaxed_in": "r²SCAN+rVV10", "before_relaxation": {"source": "a calculated one from the Open Quantum Materials Database", "space_group": "Cmcm", "cell": {"a": 4.542, "b": 15.106, "c": 11.668}, "sites": [["Tl", "4c", 0, 0.2578, 0.25], ["Yb", "4a", 0, 0, 0], ["I", "4c", 0, 0.9308, 0.25], ["I", "8f", 0, 0.3632, 0.5529]]}}, "values": {"formation_energy_eV_per_atom": -1.342, "energy_above_hull_meV_per_atom": 0, "cohesive_energy_eV_per_atom": 3.13, "band_gap_eV": 0.71, "gap_is_direct": true, "least_direct_gap_eV": 0.71, "density_g_per_cm3": 6.55, "volume_Å3_per_atom": 38.46, "magnetic_order": "none", "formation_energy_with_spin_orbit_eV_per_atom": -1.273, "band_gap_with_spin_orbit_eV": 0.16, "least_direct_gap_with_spin_orbit_eV": 0.16, "dimensions_of_bonding": 3, "is_polar": false, "nearest_neighbours_Å": {"Yb–I": 3.07, "Tl–I": 3.44}, "neighbours": {"Tl": "8 I (2 at 3.44, 4 at 3.62 and 2 at 3.85 Å)", "Yb": "6 I (2 at 3.07 and 4 at 3.11 Å) [YbI₆ octahedron]", "I1": "2 Yb at 3.07 Å (140° apart) and 2 Tl at 3.44 Å", "I2": "2 Yb at 3.11 Å (92° apart) and 3 Tl (2 at 3.62 and 1 at 3.85 Å)"}, "lowest_mixture_of_other_formulas": [{"formula": "YbI2", "space_group": "P-3m1", "share_of_atoms": 0.6, "formation_energy_eV_per_atom": -1.744, "structure_is_from": "the Materials Project"}, {"formula": "TlI", "space_group": "Cmcm", "share_of_atoms": 0.4, "formation_energy_eV_per_atom": -0.724, "structure_is_from": "the Materials Project"}], "energy_above_that_mixture_meV_per_atom": -6}, "notes_on_the_results": {"notes": ["Through its 8 I, Tl shares faces with 2 Tl, edges with 4 Tl and 6 Yb, and corners with 4 Yb. Through its 6 I, Yb shares edges with 6 Tl and 2 Yb, and corners with 4 Tl and 2 Yb (Yb–I–Yb 140°).", "No moments survive from a start with parallel spins.", "The band gap is direct, at the zone-boundary point k = (0, 1, 0). r²SCAN puts ytterbium's filled 4f states too high, so the real gap may be much wider than r²SCAN's. Here k is in the reciprocal axes of the conventional cell."]}, "run_times": {"relaxation_and_ground_state": ["The learned potential PET-MAD, first guess at the structure, which DFT may not use (10 atoms): 11 s on 4 vCPUs (AMD EPYC).", "Our DFT code, r²SCAN+rVV10 single point, 3 runs (10 atoms): from 13 s (48 k-points) to 34 s (24 k-points, spin-polarised) on 4 vCPUs (Intel Xeon), summing to 72 s.", "Our DFT code, r²SCAN+rVV10 relaxation, 2 runs (10 atoms): 8 s (120 k-points, 2 steps) and 31 s (81 k-points, 7 steps) on 16 vCPUs (Intel Xeon).", "Our DFT code, r²SCAN+rVV10 single point with band energies (10 atoms, 81 k-points, bands at 82 k-points): 14 s on 16 vCPUs (Intel Xeon).", "Our DFT code, r²SCAN+rVV10 single point with band energies (10 atoms, 81 k-points, bands at 4 k-points): 17 s on 4 vCPUs (Intel Xeon).", "Our DFT code, r²SCAN+rVV10+SOC single point with band energies, 2 runs (10 atoms, 48 k-points): 18 s (bands at 10 k-points) and 25 s (with a search for the band edges over many further k-points) on 16 vCPUs (Intel Xeon).", "Together these used 32 vCPU-minutes."]}}